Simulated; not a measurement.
{"formula": "Rb2CO3", "space_group": "Pnma", "property": "phonon spectrum", "method": {"name": "harmonic phonons by finite displacements in r²SCAN", "program": "Our DFT code for the forces and phonopy 4.13 for the interpolation, with our own scripts for the force constants and sums", "known_error": "In our tests of r²SCAN, 11 of 136 crystals with a measured structure had an imaginary mode, and in 7 crystals whose lowest mode was at 20i to 73i cm⁻¹, VASP's lay within 9 cm⁻¹ of it."}, "notes": ["The force constants are from frozen waves at 8 distinct wavevectors, on a superlattice that is at least 11 Å across.", "The LO–TO splitting is from Born charges and ε∞ found by perturbation theory in our DFT code with r²SCAN.", "The optical frequencies at Γ are without the shift of the longitudinal modes.", "The zone's boundary is listed only where a wave doubles the cell.", "The dispersion's lines are in the reciprocal axes of the conventional cell, and run from Γ up to the wave that doubles the primitive cell. A point with * is interpolated, which is least sure for the lowest branches, and can make a real mode imaginary. At ζ = 0 the longitudinal modes have their shift for that direction.", "A negative frequency is an imaginary one.", "Wavevectors q are in the reciprocal axes of the conventional cell.", "The remaining notes are on the crystal's structure and ground state.", "The gap in r²SCAN is typically 20 to 30% too narrow, by our tests."], "caution": "Some of these results are doubtful; see the notes after them.", "values": {"has_imaginary_modes": true, "most_imaginary_frequency_cm-1": -25, "most_imaginary_at": "q = (1/2, 0, 0)", "highest_frequency_cm-1": 1498, "optical_frequencies_at_gamma_cm-1": [34, 35, 43, 47, 53, 57, 60, 66, 71, 73, 74, 76, 76, 76, 77, 80, 97, 97, 98, 99, 99, 107, 112, 114, 118, 120, 121, 136, 136, 137, 138, 142, 145, 145, 146, 147, 147, 148, 153, 158, 167, 172, 185, 185, 191, 682, 682, 683, 683, 684, 684, 687, 687, 869, 870, 870, 871, 1064, 1064, 1064, 1065, 1392, 1398, 1403, 1409, 1411, 1412, 1413, 1461], "highest_longitudinal_frequency_at_gamma_cm-1": 1498, "frequencies_at_zone_boundary_cm-1": {"q = (1/2, 0, 0)": [-25, -25, 29, 29, 42, 42, 56, 56, 62, 62, 74, 74, 76, 76, 79, 79, 88, 88, 89, 89, 92, 92, 100, 100, 102, 102, 106, 106, 133, 133, 136, 136, 142, 142, 143, 143, 144, 144, 145, 145, 147, 147, 172, 172, 180, 180, 207, 207, 683, 683, 683, 683, 684, 684, 687, 687, 870, 870, 872, 872, 1064, 1064, 1064, 1064, 1396, 1396, 1406, 1406, 1413, 1413, 1438, 1438], "q = (0, 1/2, 0)": [-21, -21, 33, 33, 57, 57, 60, 60, 71, 71, 75, 75, 76, 76, 77, 77, 90, 90, 94, 94, 102, 102, 103, 103, 112, 112, 113, 113, 122, 122, 131, 131, 145, 145, 147, 147, 148, 148, 152, 152, 157, 157, 172, 172, 177, 177, 183, 183, 683, 683, 684, 684, 687, 687, 687, 687, 870, 870, 870, 870, 1064, 1064, 1064, 1064, 1395, 1395, 1397, 1397, 1417, 1417, 1484, 1484], "q = (0, 1/2, 1/2)": [-13, -13, 39, 39, 48, 48, 63, 63, 67, 67, 73, 73, 78, 78, 82, 82, 82, 82, 99, 99, 100, 100, 105, 105, 111, 111, 112, 112, 125, 125, 128, 128, 139, 139, 144, 144, 150, 150, 151, 151, 164, 164, 173, 173, 177, 177, 183, 183, 683, 683, 684, 684, 687, 687, 688, 688, 870, 870, 870, 870, 1064, 1064, 1064, 1064, 1392, 1392, 1395, 1395, 1419, 1419, 1486, 1486], "q = (1/2, 0, 1/2)": [16, 16, 24, 24, 39, 39, 48, 48, 71, 71, 72, 72, 79, 79, 83, 83, 85, 85, 87, 87, 97, 97, 98, 98, 100, 100, 105, 105, 128, 128, 136, 136, 140, 140, 141, 141, 144, 144, 145, 145, 157, 157, 164, 164, 193, 193, 198, 198, 683, 683, 684, 684, 685, 685, 685, 685, 870, 870, 871, 871, 1064, 1064, 1064, 1064, 1406, 1406, 1412, 1412, 1416, 1416, 1427, 1427], "q = (0, 0, 1/2)": [20, 20, 38, 38, 43, 43, 47, 47, 60, 60, 61, 61, 73, 73, 77, 77, 85, 85, 87, 87, 94, 94, 94, 94, 112, 112, 117, 117, 120, 120, 138, 138, 139, 139, 142, 142, 144, 144, 147, 147, 157, 157, 172, 172, 178, 178, 208, 208, 683, 683, 684, 684, 685, 685, 685, 685, 869, 869, 871, 871, 1064, 1064, 1064, 1064, 1405, 1405, 1405, 1405, 1413, 1413, 1465, 1465], "q = (1/2, 1/2, 0)": [41, 41, 41, 41, 61, 61, 61, 61, 69, 69, 69, 69, 78, 78, 78, 78, 82, 82, 82, 82, 101, 101, 101, 101, 117, 117, 117, 117, 130, 130, 130, 130, 146, 146, 146, 146, 149, 149, 149, 149, 158, 158, 158, 158, 185, 185, 185, 185, 684, 684, 684, 684, 687, 687, 687, 687, 870, 870, 870, 870, 1064, 1064, 1064, 1064, 1398, 1398, 1398, 1398, 1444, 1444, 1444, 1444], "q = (1/2, 1/2, 1/2)": [41, 41, 41, 41, 57, 57, 57, 57, 73, 73, 73, 73, 76, 76, 76, 76, 82, 82, 82, 82, 102, 102, 102, 102, 115, 115, 115, 115, 132, 132, 132, 132, 142, 142, 142, 142, 150, 150, 150, 150, 160, 160, 160, 160, 186, 186, 186, 186, 683, 683, 683, 683, 687, 687, 687, 687, 870, 870, 870, 870, 1064, 1064, 1064, 1064, 1394, 1394, 1394, 1394, 1447, 1447, 1447, 1447]}, "dispersion_cm-1": {"(ζ, 0, 0)": {"ζ = 0": [0, 0, 0, 34, 35, 47, 51, 53, 57, 60, 66, 71, 73, 74, 76, 76, 77, 78, 80, 97, 97, 98, 99, 100, 107, 113, 114, 120, 121, 129, 136, 136, 137, 138, 142, 145, 145, 146, 147, 147, 148, 158, 167, 172, 185, 185, 186, 220, 682, 683, 683, 683, 684, 684, 687, 687, 870, 870, 871, 872, 1064, 1064, 1064, 1065, 1392, 1398, 1403, 1409, 1411, 1412, 1413, 1471], "ζ = 1/4*": [-17, 9, 15, 25, 41, 45, 54, 57, 58, 60, 63, 68, 73, 75, 78, 80, 82, 86, 87, 93, 98, 99, 99, 99, 101, 106, 112, 112, 126, 132, 136, 137, 138, 139, 142, 144, 144, 145, 146, 147, 148, 153, 168, 172, 181, 184, 194, 216, 683, 683, 683, 683, 684, 684, 687, 687, 870, 870, 871, 872, 1064, 1064, 1064, 1065, 1393, 1398, 1404, 1408, 1412, 1413, 1419, 1460], "ζ = 11/24*": [-25, -24, 27, 30, 42, 42, 56, 57, 62, 63, 71, 75, 76, 76, 76, 82, 87, 87, 89, 90, 91, 93, 99, 101, 101, 103, 105, 107, 132, 134, 136, 136, 141, 142, 143, 143, 144, 144, 145, 145, 147, 147, 172, 173, 179, 180, 205, 209, 683, 683, 683, 683, 684, 684, 687, 687, 870, 870, 872, 872, 1064, 1064, 1064, 1064, 1396, 1397, 1405, 1406, 1413, 1413, 1434, 1441], "ζ = 1/2": [-25, -25, 29, 29, 42, 42, 56, 56, 62, 62, 74, 74, 76, 76, 79, 79, 88, 88, 89, 89, 92, 92, 100, 100, 102, 102, 106, 106, 133, 133, 136, 136, 142, 142, 143, 143, 144, 144, 145, 145, 147, 147, 172, 172, 180, 180, 207, 207, 683, 683, 683, 683, 684, 684, 687, 687, 870, 870, 872, 872, 1064, 1064, 1064, 1064, 1396, 1396, 1406, 1406, 1413, 1413, 1438, 1438]}, "(0, ζ, 0)": {"ζ = 0": [0, 0, 0, 34, 35, 43, 47, 53, 57, 60, 66, 71, 73, 75, 76, 76, 76, 77, 80, 97, 97, 98, 99, 99, 107, 113, 114, 118, 120, 121, 136, 137, 138, 138, 142, 145, 146, 147, 147, 148, 153, 158, 167, 172, 185, 185, 191, 212, 683, 683, 683, 683, 684, 684, 687, 687, 869, 870, 870, 871, 1064, 1064, 1064, 1065, 1392, 1398, 1403, 1411, 1412, 1413, 1461, 1498], "ζ = 1/4*": [-20, 20, 31, 38, 39, 49, 56, 58, 61, 69, 70, 70, 76, 76, 77, 78, 79, 84, 90, 95, 95, 100, 103, 105, 106, 113, 115, 118, 119, 120, 131, 139, 140, 143, 146, 147, 148, 148, 150, 151, 153, 155, 163, 172, 181, 183, 184, 202, 683, 683, 684, 684, 685, 685, 687, 688, 869, 870, 870, 871, 1064, 1064, 1064, 1065, 1392, 1395, 1404, 1411, 1411, 1415, 1464, 1497], "ζ = 5/12*": [-23, -16, 32, 34, 51, 57, 59, 62, 71, 72, 73, 75, 76, 77, 78, 78, 87, 92, 92, 93, 96, 99, 106, 108, 109, 112, 115, 115, 119, 125, 127, 137, 144, 145, 147, 148, 148, 149, 150, 155, 156, 157, 167, 172, 175, 183, 183, 186, 683, 684, 684, 685, 686, 686, 687, 688, 870, 870, 870, 870, 1064, 1064, 1064, 1064, 1393, 1395, 1398, 1401, 1416, 1417, 1478, 1490], "ζ = 1/2": [-21, -21, 33, 33, 57, 57, 60, 60, 71, 71, 75, 75, 76, 76, 77, 77, 90, 90, 94, 94, 102, 102, 103, 103, 112, 112, 113, 113, 122, 122, 131, 131, 145, 145, 147, 147, 148, 148, 152, 152, 157, 157, 172, 172, 177, 177, 183, 183, 683, 683, 684, 684, 687, 687, 687, 687, 870, 870, 870, 870, 1064, 1064, 1064, 1064, 1395, 1395, 1397, 1397, 1417, 1417, 1484, 1484]}, "(0, 0, ζ)": {"ζ = 0": [0, 0, 0, 34, 35, 43, 47, 53, 57, 60, 66, 71, 73, 74, 76, 76, 76, 77, 80, 97, 97, 98, 99, 99, 107, 113, 114, 118, 120, 121, 136, 136, 137, 138, 142, 145, 145, 147, 147, 148, 153, 158, 167, 172, 182, 185, 191, 218, 682, 683, 683, 683, 684, 684, 687, 687, 869, 870, 870, 871, 1064, 1064, 1064, 1065, 1398, 1403, 1409, 1411, 1412, 1413, 1461, 1469], "ζ = 1/4*": [11, 20, 23, 38, 39, 42, 46, 54, 55, 56, 61, 72, 74, 75, 75, 78, 80, 81, 81, 92, 95, 95, 97, 98, 109, 114, 115, 119, 119, 121, 137, 137, 138, 138, 142, 145, 145, 146, 146, 148, 148, 164, 165, 172, 180, 181, 198, 215, 682, 683, 684, 684, 684, 684, 686, 687, 869, 870, 870, 871, 1064, 1064, 1064, 1065, 1400, 1404, 1408, 1410, 1412, 1413, 1462, 1468], "ζ = 1/2": [20, 20, 38, 38, 43, 43, 47, 47, 60, 60, 61, 61, 73, 73, 77, 77, 85, 85, 87, 87, 94, 94, 94, 94, 112, 112, 117, 117, 120, 120, 138, 138, 139, 139, 142, 142, 144, 144, 147, 147, 157, 157, 172, 172, 178, 178, 208, 208, 683, 683, 684, 684, 685, 685, 685, 685, 869, 869, 871, 871, 1064, 1064, 1064, 1064, 1405, 1405, 1405, 1405, 1413, 1413, 1465, 1465]}}, "density_of_states": {"bin_width_cm-1": 100, "percent_of_modes": [31, 34, 1, 0, 0, 0, 11, 0, 6, 0, 6, 0, 0, 3, 8], "percent_imaginary": 0.5}, "mean_frequency_cm-1": null, "zero_point_energy_meV_per_atom": null, "vibrational_entropy_J_per_K_mol_atoms": null, "isochoric_heat_capacity_J_per_K_mol_atoms": null}, "structure": {"cell": {"a": 7.484, "b": 5.952, "c": 9.98}, "sites": [["Rb", "4c", 0.0329, 0.25, 0.2265], ["Rb", "4c", 0.1841, 0.25, 0.5823], ["C", "4c", 0.2568, 0.25, 0.9176], ["O", "4c", 0.3221, 0.25, 0.0379], ["O", "8d", 0.2258, 0.0618, 0.8575]], "relaxed_in": "r²SCAN", "starting_structure": "a calculated one from the Materials Project"}, "ground_state": {"method": "r²SCAN", "program": "our DFT code", "energy_above_hull_meV_per_atom": 0, "magnetic_order": "none"}, "notes_on_the_results": {"notes": ["There are imaginary modes at 3 of the 8 wavevectors that were calculated. The lowest calculated mode is 25i cm⁻¹ at q = (1/2, 0, 0). It has 60% of its kinetic energy on Rb and 37% on O. O moves furthest. So the crystal would probably distort at 0 K, unless zero-point motion prevents it. Heat can make such a structure stable, which harmonic phonons can't show.", "The sums over the modes don't count as values, since they need every mode to be real. With every imaginary mode, which is 0.5% of all, taken as a real one of the same size, the sums over the zone give a mean frequency of 413 cm⁻¹, a zero-point energy of 76.8 meV per atom, and at 298 K an entropy of 30.5 and a heat capacity of 18.1 J/(K·mol of atoms). The lowest gap in the spectrum runs from 220 to 682 cm⁻¹."]}, "run_times": {"this_property": ["Our DFT code, r²SCAN single point (24 atoms, 32 k-points): 22 s on 4 vCPUs (AMD EPYC).", "Our DFT code, r²SCAN single point, 91 runs: from 7 s (24 atoms, 32 k-points) to 24 s (48 atoms, 16 k-points) on 16 vCPUs (AMD EPYC), summing to 26 min.", "Our DFT code, r²SCAN DFPT permittivity and Born charges with their ground state (24 atoms, 24 k-points, further k-points of its own for the field's response): 17 s on 16 vCPUs (AMD EPYC).", "phonopy, phonon spectrum and thermal properties from given force constants (24 atoms): 12 s on 4 vCPUs (Intel Xeon).", "phonopy, phonon density of states from given force constants (24 atoms): 2 s on 4 vCPUs (Intel Xeon).", "phonopy, phonon dispersion from given force constants (24 atoms): 2 s on 4 vCPUs (Intel Xeon).", "Together these used 7.0 vCPU-hours."]}}